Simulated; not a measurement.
{"formula": "TmZn", "space_group": "Pm-3m", "property": "the elastic constants, and the bulk, shear and Young's moduli", "method": {"name": "small strains, starting from the crystal as relaxed in BLYP", "program": "our DFT code", "run_in": "BLYP", "as_run": ["Our DFT code strained the relaxed crystal, in BLYP."], "in_general": "The cell is strained slightly along each independent direction, its atoms are relaxed, and the elastic constants are read from the stresses, in the ground state's own method and magnetic order. The moduli are Hill's means for a dense polycrystal at 0 K. They say how a perfect crystal gives at first, and nothing of when it yields or breaks. Our DFT code, VASP or ABINIT gives the forces and stresses, and our own scripts fit the constants to them. Outside our DFT code they also relax the atoms, and they correct VASP's stress for its cutoff.", "caveats": ["Our PAW files hold the 4f electrons of Tm in the core, as those of a trivalent ion, so its 4f moments and levels are left out unless a method treats that shell by name."]}, "notes": ["Our DFT code strained the relaxed crystal, in BLYP."], "values": {"bulk_modulus_in_GPa": 59, "shear_modulus_in_GPa": 29, "Young's_modulus_in_GPa": 74}, "structure": {"cell": {"a": 3.568}, "sites": [["Tm", "1a", 0, 0, 0], ["Zn", "1b", 0.5, 0.5, 0.5]], "relaxed_in": "BLYP", "starting_structure": "a measured one from the Crystallography Open Database"}, "notes_on_the_results": {"notes": ["Elastic constants in GPa (atoms relaxed under strains of about 2%): C₁₁ = 86.0, C₁₂ = 46.2, C₄₄ = 36.6.", "A polycrystal, by Hill's mean: bulk modulus 59.5 GPa, shear modulus 28.7 GPa, Young's modulus 74.1 GPa, Poisson's ratio 0.29."]}, "run_times": {"this_calculation": ["Our DFT code, BLYP relaxation in a fixed cell for the elastic constants, 2 runs (2 atoms, 23×23×23 k-mesh, 1 step): 5 s each on 16 vCPUs (AMD EPYC)."]}}